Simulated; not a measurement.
{"formula": "MnTcCl6", "space_group": "C2", "property": "effective masses", "method": {"name": "r²SCAN+U+rVV10 without spin–orbit coupling or phonons, as the bare bands' conductivity masses, averaged over each edge's carriers at 300 K", "program": "The DFT code and BoltzTraP2 26.3.1"}, "notes": ["The layers lie in the ab plane.", "A carrier's mass is the harmonic mean over directions.", "The distance to the next band is the least at one k-point, among the states within 0.1 eV of the edge.", "The moments are held in their order, which a real crystal may have lost at 300 K. Another order, even of nearly the same energy, can halve or double a heavy mass.", "Values are capped at 50 mₑ. A heavier mass is only rough, and the interpolation's noise can make it far too light.", "These masses can depend strongly on the U, and with the same U two codes differed by a quarter in one of our tests. Real carriers in such a crystal may hop as small polarons, which are left out.", "The remaining notes are on the crystal's structure and ground state.", "r²SCAN+U+rVV10 can choose the wrong magnetic order, or give one to a crystal that really has none."], "caution": "Some of these results are doubtful; see the notes after them.", "values": {"electron_mass_mₑ": 3.5, "electron_masses_by_direction_mₑ": {"along a": 2.3, "along b": 2.4, "normal to the ab plane": "over 50"}, "electron_mass_within_layers_mₑ": 2.4, "electron_density_of_states_mass_mₑ": 8.2, "effective_density_of_conduction_states_at_300_K_per_cm3": 5.9e+20, "distance_to_the_next_conduction_band_of_its_spin_eV": 0.13, "hole_mass_mₑ": 16, "hole_masses_by_direction_mₑ": {"along b": 11, "along a": 12, "normal to the ab plane": "over 50"}, "hole_mass_within_layers_mₑ": 12, "hole_density_of_states_mass_mₑ": 16, "effective_density_of_valence_states_at_300_K_per_cm3": 1.7e+21, "distance_to_the_next_valence_band_of_its_spin_eV": 0.01}, "structure": {"cell": {"a": 6.216, "b": 10.744, "c": 6.134, "beta": 109.64}, "sites": [["Mn", "2a", 0, 0, 0], ["Tc", "2a", 0, 0.6674, 0], ["Cl", "4c", 0.2266, 0.8244, 0.2406], ["Cl", "4c", 0.2387, 0.514, 0.2384], ["Cl", "4c", 0.2337, 0.6641, 0.7659]], "relaxed_in": "r²SCAN+U+rVV10 (U = 1.7 eV on Mn)", "starting_structure": "a guess, made by putting other elements into another crystal's structure, and relaxing or resizing it with learned potentials"}, "ground_state": {"method": "r²SCAN+U+rVV10", "program": "dft", "energy_above_hull_meV_per_atom": 0, "magnetic_order": "antiferromagnetic"}, "notes_on_the_results": {"notes": ["Electrons: 2.31 mₑ along a, 2.42 along b and 1000 normal to the ab plane, with a harmonic mean of 3.54. Within the layers the mass runs from 2.31 mₑ along a to 2.42 along b, with a harmonic mean of 2.36. Their density-of-states mass, with all bands and valleys, is 8.23 mₑ. At the edge's own wavevector, the next band of its spin lies 0.31 eV higher. Among the states within 0.1 eV of the edge, that vertical distance falls to about 0.13 eV.", "Holes: 11.0 mₑ along b, 12.1 along a and 69 normal to the ab plane, with a harmonic mean of 16.0. Within the layers the mass runs from 11.0 mₑ along b to 12.1 along a, with a harmonic mean of 11.5. Their density-of-states mass, with all bands and valleys, is 16.3 mₑ. At the edge's own wavevector, the next band of its spin lies 0.14 eV lower. Among the states within 0.1 eV of the edge, that vertical distance falls to about 0.01 eV.", "The magnetic cell is twice as large as the crystal's primitive cell. That folds the bands, so the next band can be the same one, brought from another wavevector.", "The remaining notes are on the crystal's structure and ground state.", "The crystal has moments on Tc, which has no U, and in our tests on such compounds the gap in r²SCAN+U+rVV10 was typically a third of HSE06's."], "on_the_method": {"known_error": "We have no test on magnets or on bands as narrow as its electrons' and holes', whose masses depend strongly on the functional and the U, and whose real carriers often hop as small polarons."}}, "run_times": {"this_property": ["r²SCAN+U+rVV10 single point with band energies, 6 runs (16 atoms, 108 k-points, spin-polarised): from 12 s (bands at 1 k-point) to 2.8 min (bands at 139 k-points) on 16 vCPUs, summing to 9.6 min.", "BoltzTraP2, band interpolation and Boltzmann transport (16 atoms, 14 bands, 423 irreducible k-points): 9 s on 4 vCPUs (Intel Xeon).", "Together these used 2.6 vCPU-hours."]}}